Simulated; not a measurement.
{"formula": "AgSb(PO4)2", "space_group": "P-3", "property": "electric field gradients and quadrupole couplings", "method": {"name": "r²SCAN", "program": "dft", "known_error": "In our tests on 74 crystals, 83 quadrupole couplings of various elements lay typically 10% from the measured ones, and within 25% four times in five, though small ones can be far off."}, "notes": ["The gradients are for atoms at rest. Vzz is the tensor's principal value of largest size. A coupling is the size of eQVzz/h, for the isotope's tabulated quadrupole moment Q (Stone, IAEA, INDC(NDS)-0833, 2021). A site's number counts its element's sites in the structure's order.", "Spin–orbit coupling is left out, which can move the gradients at and beside Sb. In our tests it moved some heavy elements' by next to nothing, and Bi's in Bi₂Se₃ by over half.", "The remaining notes are on the crystal's structure and ground state.", "r²SCAN puts Cu's and Ag's filled d levels too high, so such a compound's gap is typically 0.8 to 1.5 eV too narrow, and can close.", "With spin–orbit coupling a gap in r²SCAN is usually too narrow, so it needn't be nearer the real one than the gap without."], "values": {"sites": {"Ag": {"Vzz_1e21_V_per_m2": 6.86, "asymmetry": 0.0}, "Sb": {"Vzz_1e21_V_per_m2": -1.99, "asymmetry": 0.0, "Vzz_axis": "along c", "isotope": "121Sb", "quadrupole_coupling_size_MHz": 26.2, "highest_NQR_line_MHz": 7.85}, "P": {"Vzz_1e21_V_per_m2": -5.78, "asymmetry": 0.0}, "O1": {"Vzz_1e21_V_per_m2": 6.78, "asymmetry": 0.0, "isotope": "17O", "quadrupole_coupling_size_MHz": 4.2, "highest_NQR_line_MHz": 1.26}, "O2": {"Vzz_1e21_V_per_m2": 12.8, "asymmetry": 0.4, "isotope": "17O", "quadrupole_coupling_size_MHz": 7.91, "highest_NQR_line_MHz": 2.31}}}, "structure": {"cell": {"a": 4.737, "c": 7.79}, "sites": [["Ag", "1a", 0, 0, 0], ["Sb", "1b", 0, 0, 0.5], ["P", "2d", "1/3", "2/3", 0.2721], ["O", "2d", "1/3", "2/3", 0.0821], ["O", "6g", 0.0422, 0.3488, 0.348]], "relaxed_in": "r²SCAN", "starting_structure": "a calculated one from the Alexandria database"}, "ground_state": {"method": "r²SCAN", "program": "dft", "energy_above_hull_meV_per_atom": 28, "magnetic_order": "none"}, "notes_on_the_results": {"notes": ["By Löwdin's projections, Sb's p orbital along the axis of Vzz holds 0.57 electrons, and the two across it 0.55 each on average. These counts move charge from anions to cations, so they compare only between sites with like neighbours, and to about 0.03 electron. In our tests an imbalance of under 0.2 electron followed the gradient poorly."]}, "run_times": {"this_property": ["r²SCAN single point with electric field gradients (12 atoms, 288 k-points): 12 s on 4 vCPUs (AMD EPYC).", "r²SCAN single point (12 atoms, 288 k-points): 13 s on 4 vCPUs (AMD EPYC).", "Together these used 1.7 vCPU-minutes."]}}